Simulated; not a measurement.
{"formula": "SrTeSe2", "space_group": "Pm", "property": "orbital make-up of the electronic states", "method": {"name": "r²SCAN+rVV10, with Löwdin's projections of the states", "program": "our DFT code", "known_error": "In our tests on 61 crystals, our DFT code and VASP agreed within 0.05 eV on a centre and 1 point on a share nine times in ten, but another choice of orbitals often changes a share by 10 to 60% of itself, and typically moves a centre by 0.1 eV, or by 0.3 for an early metal's d and 0.7 for a metal's p."}, "notes": ["Our DFT code projects the states on free atoms' orbitals, made orthogonal by Löwdin's method, and our own script averages over energy, so counts and shares are approximate.", "A shell's centre is the mean energy of the middle 80% of its filled states, over all its element's atoms, and its marks are the means around their 10% and 90% points. Its count includes its share of the bonds, so a formally empty shell has one too.", "Energies are from the Fermi level, and states are counted down to −17 eV. A shell may have gaps between its marks, so its centre is a mean and needn't be a level. Weight in a distant band can pull a mark far out, and the centre too.", "Densities of states are of both spins, and are converged to about 5%, except beside narrow peaks and in dips. Those at the Fermi level are averaged over about 0.1 eV, so beside a steep edge they take in its tail.", "The rest of the states lies in shells that aren't named, such as most elements' outer s, or in no orbital, as between the atoms. Most metals' empty p shells aren't projected on, so their neighbours' counts and shares take in part of that weight.", "The empty d shell of Sr is projected on for the shares, and not for the counts.", "The d shell of Sr is wide enough to take in part of the neighbours' states, so its weight at the Fermi level can be too high.", "These states are calculated without spin–orbit coupling, which would split Se 4p and Te 5p."], "values": {"filled_shells": {"Te 5s": {"electrons_per_atom": 1.9, "centre_eV": -11.47, "lower_mark_eV": -14.4, "upper_mark_eV": -6.0}, "Te 5p": {"electrons_per_atom": 3.9, "centre_eV": -3.4, "lower_mark_eV": null, "upper_mark_eV": -0.6}, "Se 4p": {"electrons_per_atom": 4.8, "centre_eV": -2.89, "lower_mark_eV": -5.5, "upper_mark_eV": -1.4}}, "states_at_the_fermi_level_per_eV_per_atom": 0.19, "mean_states_per_eV_per_atom_in_ranges_from_the_fermi_level": {"−1.5 to 0 eV": 0.34, "−0.3 to 0 eV": 0.24, "0 to 0.3 eV": 0.19, "0 to 1.5 eV": 0.19}, "shares_at_the_fermi_level_percent": {"Te 5p": 48, "Se 4p": 36, "Sr 4d": 5, "Te 5s": 4, "the rest": 7}, "states_at_the_fermi_level_per_eV_per_atom_of_its_element": {"Sr 4d": 0.036, "Te 5s": 0.031, "Te 5p": 0.38, "Se 4p": 0.14}}, "structure": {"cell": {"a": 4.194, "b": 5.003, "c": 5.807, "beta": 106.06}, "sites": [["Sr", "1a", 0, 0, 0], ["Te", "1b", 0.4543, 0.5, 0.4323], ["Se", "1a", 0.6904, 0, 0.4419], ["Se", "1b", 0.4678, 0.5, 0.9194]], "relaxed_in": "r²SCAN+rVV10", "starting_structure": "a calculated one from the Alexandria database"}, "ground_state": {"method": "r²SCAN+rVV10", "program": "our DFT code", "energy_above_hull_meV_per_atom": 94, "magnetic_order": "none"}, "notes_on_the_results": {"notes": ["Part of Te 5p lies far down, among the s bands, which pull its lower mark down to −7.8 eV, so that isn't given as a value.", "Within 1.5 eV of the Fermi level the density of states, per eV and atom and averaged over about 0.1 eV, is highest (0.66) at the lower end of that range. Within 1.5 eV of the Fermi level it is lowest (0.12) at +0.90 eV."]}, "run_times": {"this_property": ["Our DFT code, r²SCAN+rVV10 single point with density of states, 2 runs (4 atoms, 441 k-points, 2,496-point k-mesh for the density of states): 40 to 48 s each on 16 vCPUs (Intel Xeon).", "Of these, the runs added for the analysis of the shells (methods run: r²SCAN+rVV10) used 13 vCPU-minutes.", "Of these, the runs added for the analysis of the Fermi level (methods run: r²SCAN+rVV10) used 11 vCPU-minutes.", "A calculation may also rest on runs that weren't added for it."]}}